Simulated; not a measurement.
{"material": "amorphous Si₄₆Se₅₄", "family": "selector and phase-change alloys", "design": {"base": "Se", "second": "Si", "second_percent": 46, "third": null, "third_percent": 0, "fourth": null, "fourth_percent": 0}, "nominal_atomic_percent": {"Se": 54.0, "Si": 46.0}, "method": "One cell of this glass, which learned potentials quenched from the melt and DFT then relaxed. One cell's values scatter about the glass's. The melts were cooled under a load, which was chosen to bring six trial glasses near their measured densities. So fast a quench leaves more disorder than a real glass has, and the composition may really crystallise or unmix. VASP then calculated the cells in r²SCAN+rVV10 at one k-point, without spin. A cell counts as relaxed if no force is over 0.15 eV/Å. A learned potential proposes how the ions follow a strain or a field, and directions in which it slides are pinned. That can leave one cell's modulus a fifth too high. The moduli are Voigt's averages, an upper bound. Neighbours are counted within 0.4 Å of the sum of their covalent radii but not across four-membered rings, and their means are over the atoms. The mean bond length averages each kind of bond's median. The formation energy is from the elements' crystals and molecules, whose runs had their own cutoff and k-meshes, with no correction. The electrons' responses are plain r²SCAN's. The spectrum is of independent electrons on a finer mesh, with the empty bands raised by HSE06's shift. Tauc's line is fitted where α is 100,000 to 400,000 per cm. The index is at 1550 nm, from that spectrum alone. The index leaves out the defects' absorption, below the Tauc gap or under 0.25 eV in r²SCAN. A nearly gapless cell's index can be a fifth from the others'.", "check_against_measurements": {"summary": "Against measurements on chalcogenide films and glasses, this method's mean error, and its root-mean-square error in a change, were: density 3% low and 4% (32 cases, and 1 with no value); Young's modulus 14% low and 20% (32 cases); index 7% high and 11% (18 cases); dielectric constant κ 4% high and 24% (8 cases, and 2 with no value); Tauc gap 22% low and 29% (27 cases). Over amorphous materials of all sorts, they were 1% high and 2% for 50 bond lengths, and 1% high and 13% for 53 coordination numbers. Between like materials the Tauc gap did no better than predicting no change. There were too few cases to judge dielectric constant κ. No formation energy or thermal conductivity was compared.", "properties": {"density": {"bar": "met", "least_change_taken_as_resolved": "10%"}, "Young's modulus": {"bar": "missed, with an error in a change of 20%, against a bar of 13% and 44% for predicting no change", "least_change_taken_as_resolved": "22%"}, "refractive index": {"bar": "missed, with an error in a change of 11%, against a bar of 3.5% and 22% for predicting no change", "least_change_taken_as_resolved": "13%"}, "mean bond length": {"bar": "missed, with an error in a change of 2.7% among films, against a bar of 2% and 22% for predicting no change", "least_change_taken_as_resolved": "4%"}, "mean coordination number": {"bar": "missed, with an error in a change of 13% (15% among films), against a bar of 10% and 69% for predicting no change", "least_change_taken_as_resolved": "17%"}}, "failed": {"Tauc gap, between like materials": "an error in a change of 29%, against a bar of 9% and 24% for predicting no change"}}, "atoms_in_the_cell": {"Se": 54, "Si": 46}, "density_g_per_cm3": 3.34, "youngs_modulus_gpa": 30.572, "mean_coordination": 2.92, "mean_bond_length_angstrom": 2.317, "formation_energy_ev_per_atom": -0.269, "static_dielectric_constant": 7.518, "refractive_index": 2.457, "tauc_gap_ev": 1.97, "bulk_modulus_gpa": 21.282, "shear_modulus_gpa": 12.126, "electronic_dielectric_constant": 5.917, "hse06_gap_between_levels_at_gamma_ev": 1.275, "failures": [], "structure_from_the_learned_potential": {"cubic_cell_side_angstrom": 13.971, "positions_angstrom": {"Se": [[6.659, 1.403, 11.865], [9.445, 13.78, 3.927], [2.322, 0.162, 11.817], [4.424, 3.137, 4.525], [4.135, 2.411, 9.335], [3.242, 5.57, 1.654], [7.256, 4.569, 0.011], [13.851, 4.396, 2.99], [3.655, 3.147, 13.073], [10.374, 9.047, 8.354], [7.103, 12.636, 9.633], [13.239, 11.583, 8.225], [7.024, 8.322, 9.516], [6.205, 11.152, 6.446], [9.845, 12.448, 7.323], [12.839, 1.063, 2.124], [10.836, 6.575, 5.522], [13.144, 13.039, 4.964], [0.932, 4.109, 6.516], [4.37, 8.595, 4.7], [12.847, 5.485, 8.638], [6.356, 11.915, 2.854], [2.076, 1.916, 1.745], [9.334, 9.626, 2.08], [12.881, 10.667, 13.696], [3.091, 13.46, 4.076], [2.034, 11.966, 0.953], [1.643, 5.598, 11.528], [0.523, 7.588, 4.825], [9.079, 11.837, 13.055], [9.565, 3.954, 10.114], [3.954, 6.066, 7.929], [10.217, 2.182, 6.837], [1.508, 8.293, 8.514], [7.605, 8.223, 12.948], [12.517, 1.16, 12.986], [5.826, 5.058, 10.936], [7.928, 3.235, 4.074], [6.802, 0.754, 6.486], [2.135, 8.803, 12.746], [2.889, 11.474, 9.519], [11.87, 9.993, 5.169], [10.514, 5.051, 1.821], [6.899, 4.17, 7.412], [10.063, 0.519, 10.302], [5.284, 12.092, 12.984], [1.957, 10.87, 5.991], [9.368, 1.756, 0.192], [13.245, 6.521, 13.96], [6.712, 6.394, 3.018], [5.957, 1.388, 1.645], [4.641, 9.013, 1.026], [1.577, 0.697, 7.198], [13.28, 2.427, 9.922]], "Si": [[1.138, 10.82, 13.128], [9.496, 4.066, 13.963], [5.958, 10.876, 0.839], [5.94, 6.144, 6.77], [10.81, 1.387, 3.019], [10.631, 5.775, 9.226], [8.661, 1.468, 5.361], [12.678, 8.321, 10.724], [0.359, 4.647, 13.176], [8.844, 8.503, 11.038], [12.583, 7.966, 6.126], [7.49, 9.95, 3.392], [8.073, 10.097, 0.192], [7.459, 12.742, 7.395], [13.221, 7.784, 8.469], [5.105, 2.95, 11.323], [1.462, 12.13, 11.19], [4.017, 1.358, 0.484], [1.136, 5.379, 4.643], [3.401, 13.236, 13.611], [9.676, 6.963, 7.456], [1.322, 10.549, 8.165], [3.365, 5.115, 3.91], [11.562, 3.07, 5.177], [0.395, 7.443, 12.151], [12.329, 0.51, 10.787], [10.078, 3.506, 3.419], [9.989, 10.226, 6.45], [7.801, 9.642, 5.753], [5.166, 4.397, 8.871], [5.11, 6.432, 4.647], [1.012, 2.115, 5.456], [12.222, 10.514, 11.488], [7.173, 2.302, 13.903], [10.705, 4.698, 12.004], [1.369, 13.041, 5.618], [9.885, 10.648, 11.258], [7.509, 7.791, 7.296], [1.445, 4.223, 1.31], [13.265, 12.316, 10.399], [2.752, 1.729, 4.007], [9.371, 12.401, 9.765], [5.798, 8.487, 2.895], [13.013, 1.311, 4.452], [12.722, 3.272, 12.034], [10.731, 7.015, 11.164]]}}, "structure_relaxed_by_dft": {"cubic_cell_side_angstrom": 14.031, "positions_angstrom": {"Se": [[6.821, 1.328, 12.037], [9.348, 0.003, 3.464], [2.466, 0.129, 11.839], [4.345, 3.079, 4.582], [4.319, 2.307, 9.457], [3.291, 5.531, 1.762], [7.372, 4.525, 0.085], [13.931, 4.335, 3.039], [3.783, 3.137, 13.17], [10.427, 9.206, 8.376], [7.604, 12.868, 9.392], [13.263, 11.651, 8.236], [7.083, 8.316, 9.687], [6.191, 11.093, 6.637], [9.835, 12.543, 6.411], [12.715, 1.192, 2.134], [10.7, 6.629, 5.576], [13.247, 13.068, 4.771], [0.978, 4.039, 6.577], [4.197, 8.511, 4.834], [12.857, 5.569, 8.612], [6.408, 11.935, 2.942], [2.066, 1.877, 1.707], [9.217, 9.392, 2.286], [12.979, 10.737, 13.737], [3.143, 13.524, 4.088], [2.051, 12.048, 0.914], [1.647, 5.671, 11.583], [0.416, 7.541, 4.843], [9.216, 11.744, 13.467], [9.661, 4.031, 10.186], [4.004, 6.028, 8.136], [9.976, 2.07, 6.733], [1.432, 8.363, 8.483], [7.724, 8.149, 13.097], [12.842, 1.236, 13.092], [5.965, 4.992, 11.063], [7.914, 3.401, 3.993], [6.669, 0.528, 5.996], [2.18, 8.914, 12.721], [2.864, 11.512, 9.521], [11.892, 9.949, 5.131], [10.601, 5.171, 1.88], [6.943, 4.142, 7.471], [10.202, 0.457, 10.763], [5.4, 12.082, 13.124], [1.974, 10.919, 5.975], [9.612, 1.818, 0.095], [13.382, 6.685, 0.012], [6.637, 6.45, 3.111], [6.01, 1.376, 1.743], [4.538, 9.087, 1.168], [1.496, 0.667, 7.145], [13.401, 2.515, 10.02]], "Si": [[1.155, 10.925, 13.128], [9.658, 4.23, 0.019], [5.998, 10.851, 0.948], [5.946, 6.117, 6.901], [10.498, 1.621, 2.401], [10.658, 5.867, 9.276], [8.529, 1.478, 5.095], [12.736, 8.421, 10.763], [0.393, 4.765, 13.292], [8.936, 8.626, 11.189], [12.532, 7.954, 6.13], [7.394, 9.92, 3.557], [8.103, 10.003, 0.36], [7.651, 12.784, 7.142], [13.189, 7.873, 8.465], [5.26, 2.879, 11.448], [1.45, 12.222, 11.173], [4.072, 1.337, 0.52], [1.099, 5.353, 4.728], [3.501, 13.249, 13.663], [9.682, 7.095, 7.564], [1.282, 10.636, 8.14], [3.338, 5.085, 4.028], [11.572, 3.18, 5.416], [0.434, 7.557, 12.174], [12.438, 0.568, 10.907], [10.152, 3.581, 3.505], [9.976, 10.289, 6.363], [7.763, 9.616, 5.879], [5.267, 4.342, 8.998], [5.081, 6.404, 4.78], [0.85, 2.077, 5.407], [12.193, 10.604, 11.555], [7.28, 2.258, 0.049], [10.85, 4.805, 12.045], [1.353, 13.075, 5.554], [9.829, 10.858, 11.422], [7.493, 7.801, 7.437], [1.482, 4.221, 1.365], [13.269, 12.383, 10.414], [2.661, 1.7, 4.009], [9.917, 12.425, 9.645], [5.653, 8.522, 3.051], [12.849, 1.334, 4.477], [12.887, 3.349, 12.133], [10.818, 7.104, 11.207]]}}, "run_times": ["melt and quench on a learned NEP in LAMMPS, and an anneal on PET-MAD-S 1.6, 6 runs (100 atoms): 704 to 784 s each on 4 vCPUs (Intel Xeon).", "r²SCAN+rVV10 relaxation in VASP, 6 runs (100 atoms): 498 to 1,082 s each on 16 vCPUs (AMD EPYC, Intel Xeon).", "r²SCAN response to a field in VASP, 4 runs (100 atoms): 1,258 to 2,238 s each on 16 vCPUs (AMD EPYC, Intel Xeon).", "r²SCAN+rVV10 force constants in VASP, 4 runs (100 atoms): 417 to 714 s each on 16 vCPUs (AMD EPYC, Intel Xeon).", "r²SCAN+rVV10 elastic constants in VASP, 6 runs (100 atoms): 905 to 1,421 s each on 16 vCPUs (AMD EPYC, Intel Xeon).", "HSE06 levels in VASP, 4 runs (100 atoms): 92 to 186 s each on 16 vCPUs (AMD EPYC, Intel Xeon).", "r²SCAN optical spectrum in VASP, 4 runs (100 atoms): 433 to 584 s each on 16 vCPUs (AMD EPYC, Intel Xeon)."]}